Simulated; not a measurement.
{"defect": "one of the stack's own Si–Si bonds", "place": "1.3 Å into the Si₀.₇₅Ge₀.₂₅ from interface 2, relaxed Si₀.₇₅Ge₀.₂₅(001) under SiO₂", "stack": "SiO₂ on relaxed Si₀.₇₅Ge₀.₂₅(001)", "series": ["the bonds between two cations or two anions in one stack, in a stack of SiO₂ on relaxed Si₀.₇₅Ge₀.₂₅(001)"], "model": "The clean cell has 212 atoms and is 11.0 × 11.0 Å in the plane. It repeats 18 Å of Si₀.₇₅Ge₀.₂₅ and 12 Å of amorphous SiO₂, with no vacuum. In the plane the Si₀.₇₅Ge₀.₂₅ has r²SCAN's lattice constant (a = 5.495 Å). The alloy is ordered, but its atoms that bond to the film's anions are all Si, and those that bear H are Ge. Its band edges are those of a 16-atom cell of another order, which in r²SCAN lay within 0.06 eV (about 10% of the gap) of the mean of six random 64-atom ones. The film is one small, fully bonded network of about 2.3 g/cm³, which stands in for the glass. The channel's atoms with one, two and three bonds to O number 5, 2 and 1 at interface 1, and 4, 3 and 2 at interface 2. The cell has the bonds of a model of SiO₂ on relaxed Si₀.₅Ge₀.₅(001). That is one of 48 networks that were annealed by switching bonds under a model of springs, with four H atoms on chosen sorts of site. The learned potential PET-MAD relaxed the lowest, and r²SCAN chose among eight for a low energy, a clean gap, a small field in the channel and a usual density. The cell was aged until 47 anneals and pushes with PET-MAD proposed nothing that r²SCAN put 0.01 eV lower. r²SCAN then relaxed its atoms and its period. A real interface has many local structures, and this is only one. The alloy's order has two planes of pure Si and two of half Ge in turn, which a trend with depth will follow.", "method": "Plane-wave PAW DFT in our DFT code, with waves that fade out about a cutoff of 510 eV and end at 561, the one k-point (¼, ¼, ¼) and 0.01 eV of Gaussian smearing. The meta-GGA r²SCAN and the screened hybrid HSE06 each relaxed all the atoms, at a fixed lattice. The learned potential PET-MAD, which knows no charge, relaxed 44 starts near this site and proposed 11 forms. Rough neutral single points, and then the relaxed states' orbitals, suggested which charges could be stable with the Fermi level between about -1.6 and 2.6 eV on HSE06's scale below. No charge past ±4 was tried, nor past ±2 in a cell that differs from the clean one only by an O atom or an added H. r²SCAN relaxed the likeliest forms, and some that were built by rule, with the charge +2, +1 or 0. In each charge that it held, it also relaxed any new form among the lowest two that another learned potential found from those forms and 32 or more distortions. That search had two rounds, whose starts and forms are counted together, repeats included. The second had more and other distortions, and handed up to twice as many forms to r²SCAN. HSE06 relaxed the lowest of them and further starts, with the charge 0. Each charge's lowest state was then solved again, in every functional, with a free spin and a search for lower electronic states. A charge counts only if it stays at the defect. Its periodic images are removed by this study's own solution of Komsa and Pasquarello's model, with a Gaussian charge and a fitted dipole between layers of calculated permittivity, lined up at the far atoms. As a check, HSE06 relaxed each state again in a cell of twice the area, without that search. A layer's band edges are calculated apart, in the same functional on a k-mesh, and lined up by the potential at its inner atoms. They are the bulk material's, and lack a thin layer's confinement, though a monolayer's are those of the lone sheet. A crystal's have r²SCAN's shift from spin–orbit coupling, which nothing else has, and a glass's lie in the tails of its bands. No energy has vibrations or temperature.", "known_errors": "Against 10 measured levels of dangling bonds at Si and SiC under SiO₂, HSE06 was 0.58 eV off on average (28% of the gap). That failed our check, as it did no better between like cases than predicting no change. On Si its +1/0 levels were on average 0.31 eV too low (28%), and its 0/−1 levels 0.13 eV too high (12%). On SiC those of a C adatom over a second-layer C, which may not be the measured centre, were 2.01 eV too high (62%). Against 46 measured levels of main-group defects in bulk crystals, placed in the middle of such stacks' channels, HSE06 gave a value for 43, and was 0.13 eV off on average (7% of the gap). That missed our marks, but beat predicting no change between like cases. Against 24 measured levels of transition metals placed likewise, HSE06 was 0.18 eV off on average (13% of the gap). That passed our check. Against 9 measured levels in insulators, which are less surely assigned, HSE06 gave a value for 7, and was 0.54 eV off on average (8% of the insulator's calculated gap), mostly too low. That missed our marks, but beat predicting no change between like cases. Against 36 measured valence offsets at insulators, HSE06 was 0.73 eV off on average (36% of their size), mostly too low. That missed our marks, but beat predicting no change between like cases. HSE06's isotropic hyperfine couplings were a median of 22% from 9 measured ones. That missed our marks, but beat predicting no change between like cases. A 4×4 k-mesh moved r²SCAN's formation energies of seven defects by up to 0.03 eV (about 1%) in a stack on Si that is 12 Å wide, and a Si vacancy's by 0.18 eV (about 5%) in one of 11 Å. The search for forms had one round unless the method says two, and it can miss a lower one, above all in a glass. After one round, a harder search put some charge over 0.1 eV lower in r²SCAN in 18 of 70 random defects, by 0.55 eV on average (19% of those formation energies) and up to 1.3. After two, a third round did so in 8 of 50 others, by 0.47 eV on average (23% of those formation energies) and up to 1.0. A state with fewer than two unpaired electrons had our DFT code's light search for lower electronic states, and its standard one lowered none of 180 such states. In 139 defects, VASP's r²SCAN levels on the same structures differed by 0.02 eV on average (0.8% of the first layer's HSE06 gap).", "notes": ["The clean stack has this site as it stands, so the formation energies are only those of charging or reshaping it.", "Other charges were tried only in r²SCAN, which gave none that HSE06 took up. This cell can't show a shallow level."], "conventions": "Edges, levels and orbitals count from each functional's own valence edge of Si₀.₇₅Ge₀.₂₅, where that layer comes nearest to the defect. A formation energy has the Fermi level there. Atoms keep their numbers in the clean stack. The near atoms' places count from the defect's centre, with z across the layers. Each is at its periodic image nearest that, so a bond may cross the cell's edge. An IAO charge is an atom's charge in our DFT code's intrinsic atomic orbitals.", "the_site_in_the_clean_stack_in_HSE06": {"atoms": [{"atom": "Si1", "bonds_angstrom": ["O 1.634", "O 1.636", "Si 2.273", "Si 2.323"], "bond_angles_degrees": [105.4, 107.8, 108.4, 108.9, 110.6, 115.5], "iao_charge": 1.04}, {"atom": "Si10", "bonds_angstrom": ["O 1.667", "Si 2.323", "Si 2.366", "Si 2.437"], "bond_angles_degrees": [97.8, 100.5, 104.8, 112.3, 118.0, 123.6], "iao_charge": 0.49}]}, "band_edges_eV": {"HSE06": {"Si₀.₇₅Ge₀.₂₅": {"valence": 0.0, "conduction": 1.01}, "amorphous SiO₂": {"valence": -4.03, "conduction": 3.44}}, "HISS": {"Si₀.₇₅Ge₀.₂₅": {"valence": 0.0, "conduction": 1.27}, "amorphous SiO₂": {"valence": -4.54, "conduction": 4.0}}, "TASK": {"Si₀.₇₅Ge₀.₂₅": {"valence": 0.0, "conduction": 0.94}, "amorphous SiO₂": {"valence": -3.8, "conduction": 4.7}}, "r²SCAN": {"Si₀.₇₅Ge₀.₂₅": {"valence": 0.0, "conduction": 0.67}, "amorphous SiO₂": {"valence": -3.42, "conduction": 2.95}}, "G₀W₀ from HSE06, in the bulk crystal, on HSE06's scale, with no like correction to the defect's levels": {"known_error": "G₀W₀'s edges aren't shown to be better than the hybrids'. It has no vertex terms or vibrations, its gap of Si is 1.41 eV, or 26% over the 1.12 measured at room temperature, and a start from r²SCAN made seven crystals' gaps 6 to 15% narrower.", "Si₀.₇₅Ge₀.₂₅": {"valence": -0.55, "conduction": 0.72}}}, "lowest held charges as the Fermi level rises through the gap of Si₀.₇₅Ge₀.₂₅": {"HSE06": ["0"], "HISS": ["0"], "TASK": ["0"], "r²SCAN": ["0"]}, "charge_states": [{"charge": "0", "formation_energy_eV": {"HSE06": 0.0, "HISS": 0.0, "r²SCAN": 0.0}, "in_HSE06": {"net_spin_moment_mu_B": 0, "atoms": [{"atom": "Si1", "bonds_angstrom": {"O208": 1.634, "O144": 1.636, "Si9": 2.273, "Si10": 2.323}, "bond_angles_degrees": [105.3, 107.8, 108.4, 108.9, 110.6, 115.5], "iao_charge": 1.04, "iao_charge_in_the_clean_stack": 1.04}, {"atom": "Si10", "bonds_angstrom": {"O110": 1.667, "Si1": 2.323, "Si18": 2.366, "Si19": 2.437}, "bond_angles_degrees": [97.9, 100.5, 104.8, 112.3, 118.0, 123.5], "iao_charge": 0.49, "iao_charge_in_the_clean_stack": 0.49}], "distances_across_the_defect_angstrom": {"Si1–Si10": 2.32}, "largest_move_of_a_host_atom_angstrom": {"within 5 Å": 0.0, "beyond": 0.01}, "included_correction_for_periodic_images_eV": 0.0, "near_atoms_angstrom": {"Si1": [-0.89, 0.56, -0.49], "Si10": [0.89, -0.56, 0.49], "O110": [1.67, -1.01, -0.91], "O144": [-1.92, -0.61, -0.98], "O208": [-0.39, 1.38, -1.81], "Si19": [-0.31, -2.13, 1.93], "Si9": [-2.0, 2.0, 0.87], "Si18": [2.3, 0.65, 1.96], "Si8": [-2.97, -1.77, -0.51], "Si121": [-0.76, 1.32, -3.38], "Si4": [3.14, -1.39, -1.53], "O145": [-0.58, -0.2, -3.86], "Si17": [-0.4, 3.37, 1.96], "H109": [0.88, -3.61, -1.27], "Si22": [-3.31, 0.59, 2.17], "Si13": [3.74, 1.94, 0.63], "O111": [3.45, -2.84, -0.88], "O175": [-2.22, 1.99, -3.68], "Si6": [-3.34, 3.41, -0.4]}}, "change of HSE06's formation energy in a cell of twice the area, eV": 0.0}], "charges_tried_and_not_held": {"r²SCAN": {"+2": "a hole lay in the stack's own filled states, wholly or in part", "+1": "a hole lay in the stack's own filled states, wholly or in part"}}, "run_times": ["r²SCAN relaxation in our DFT code, 8 runs (212 atoms): 55 to 326 s each on 16 vCPUs (AMD EPYC, Intel Xeon).", "search of the defect's forms with the learned potential PET-MAD, 2 runs (212 atoms): 197 to 242 s each on 16 vCPUs (AMD EPYC).", "r²SCAN single point with a search for lower states in our DFT code, 2 runs (212 atoms): 92 to 144 s each on 16 vCPUs (AMD EPYC, Intel Xeon).", "r²SCAN rough single points on the proposed forms in our DFT code, 3 runs (212 atoms): 43 to 339 s each on 16 vCPUs (Intel Xeon).", "relaxations with a learned potential, and not DFT, 2 runs (212 atoms): 4 to 5 s each on one shared H100.", "HSE06 relaxation in our DFT code, 2 runs (212 atoms): 218 to 258 s each on 16 vCPUs (AMD EPYC).", "HSE06 single point with a search for lower states in our DFT code (212 atoms): 30 s on one H200.", "HSE06 single point with a search for lower states in our DFT code (212 atoms): 569 s on 32 vCPUs (Intel Xeon).", "HISS single point with a search for lower states in our DFT code (212 atoms): 1,605 s on 32 vCPUs (Intel Xeon).", "HISS single point with a search for lower states in our DFT code (212 atoms): 56 s on one H200.", "TASK single point with a search for lower states in our DFT code, 2 runs (212 atoms): 88 to 215 s each on 16 vCPUs (AMD EPYC, Intel Xeon).", "HSE06 relaxation in our DFT code, 2 runs (424 atoms): 24 to 31 s each on one H100."]}